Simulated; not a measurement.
{"material": "amorphous SiO₂/largely crystalline HfO₂ with an oxide layer of 75% Lu and 25% Sn", "family": "dipole layers between amorphous silica and largely crystalline hafnia", "design": {"dopant": "Sn", "codopant": "Lu", "share": 75}, "added_cations_1e14_per_cm2": {"Lu": 5.44, "Sn": 1.81}, "method": "Learned potentials made this structure. NEP89 quenched the two films, and PET-MAD relaxed them, and then, with every mass set to 25 u, melted the middle of the stack at 5000 K, held it at 3200 K for 4.5 ps, cooled it to 1400 K in 9 ps and then to 100 K, and relaxed it. r²SCAN at 500 eV (PAW, Γ point, dipole correction) then relaxed it for up to 12 steps, towards 0.12 eV/Å. Atoms tagged 0 stayed where the potentials put them, and those tagged 2 moved as one body. The undoped stacks' and crystalline oxides' values were calculated beforehand in the DFT code, with the same PAW files. A threshold shift is the vacuum step of a blank, which is the same stack with a layer of HfO₂, less this stack's.", "check_against_measurements": "This method missed its check: for six elements, differences between mean shifts were 0.32 V off, where 0.25 was allowed and predicting no change gives 0.44. That supports a large change's direction, and not its size. The other quantities are unchecked. No measured shift was compared for Lu. No measured shift was compared for Sn.", "limits": "There is no silicon channel, gate metal or fixed charge, and the layer was put at the interface by hand. The potentials have no explicit long-range electrostatics. PET-MAD's energies favour large dipoles more than r²SCAN's do, so it probably exaggerates differences between layers. The slab's free faces can set its gap. The melt's height is fixed by an assumed volume for each oxide, which the added thickness mostly repeats.", "note": "This is one small glass. Its step scatters from glass to glass by 0.6 to 1.2 V, depending on the layer, so only the mean of many is a prediction. A state's shares are as the DFT code divides it among the atoms, and another division would give other shares.", "zero_of_the_shifts": "The blank only adds HfO₂ to HfO₂, which should shift nothing, yet its vacuum step lies 0.26 ± 0.05 V from that of the stack with no layer, for an unknown cause. So the zero of these shifts is unsure by about that much, and those from the blank were mostly more negative than the measured ones.", "threshold_shift_of_all_cells_V": {"mean": -0.332, "standard_error": 0.072, "cells": 120, "mean_from_the_stack_with_no_layer": -0.061}, "left_out_of_the_mean_because": "the gap was under 0.2 eV", "r2SCAN": {"vacuum_step_hafnia_less_silica_eV": -0.677, "slab_gap_eV": 0.008, "highest_filled_state_shares": {"O": 0.6, "Si": 0.03, "Hf": 0.0, "Sn": 0.36, "Lu": 0.01}, "lowest_empty_state_shares": {"O": 0.96, "Si": 0.0, "Hf": 0.04, "Sn": 0.01, "Lu": 0.0}, "threshold_shift_V": -0.848, "largest_force_left_eV_per_angstrom": 0.076, "dopants": {"Lu": {"effective_coordination_number": 5.33, "oxygen_bond_angstrom": 2.198, "share_of_its_oxygens_on_Si": 0.43, "share_of_its_oxygens_on_Hf": 0.64}, "Sn": {"effective_coordination_number": 3.71, "oxygen_bond_angstrom": 2.073, "share_of_its_oxygens_on_Si": 0.5, "share_of_its_oxygens_on_Hf": 0.5}}, "Si_O_Si_bridges": 41, "oxygens_on_one_Si": 14, "O_O_bonds": 0}, "structure_from_the_learned_potentials": {"cell_angstrom": [10.5, 10.5, 29.0], "elements": "O Si Si O O O Si O O O O Si O Si Si O Si Si O O O Si Si O O O O O O O O O Si O O O Si Si O O O Si O O O O Si O Si O Si O O O O Si O O Si Si O O Si Si O O Si O Si O O O Hf O O Hf O O Hf O O O Hf Hf Hf O O Hf O O Hf O O Hf O O O Hf O O O O O O Hf Hf O O O O O O O O O O O Hf Hf O O O O O O Hf Hf O O Hf O O Hf Hf Hf O O O O Hf O Hf Hf Hf Sn Lu O Lu Lu O Lu Sn O Lu O O O O O O O O O Lu O", "tags": "110111100111101011111011101101111001010000000011000001100111110010010000122122112221122122111222111111122111211212221221112122122211222221111221111111111111111111111", "positions_angstrom": [[10.33, 4.405, 9.954], [1.924, 8.098, 9.341], [0.545, 3.571, 8.781], [3.888, 9.577, 12.355], [7.969, 4.97, 12.28], [6.41, 2.896, 12.469], [1.622, 2.256, 13.43], [4.433, 6.752, 5.194], [5.133, 9.379, 5.69], [8.799, 9.259, 10.514], [4.864, 5.562, 9.427], [9.687, 6.978, 14.466], [5.127, 3.952, 14.514], [8.955, 9.348, 6.831], [3.617, 10.155, 10.837], [5.259, 4.156, 5.25], [1.23, 7.756, 12.219], [7.659, 8.107, 10.383], [1.399, 9.21, 12.925], [4.994, 0.323, 10.371], [0.698, 0.094, 16.3], [8.358, 6.497, 8.084], [2.726, 9.846, 13.615], [7.005, 5.722, 16.403], [0.659, 2.057, 12.103], [4.256, 7.725, 7.631], [8.474, 6.84, 9.682], [2.535, 0.934, 13.721], [6.817, 6.023, 8.008], [5.41, 5.313, 12.133], [6.837, 7.757, 11.691], [3.247, 9.095, 14.885], [6.119, 10.411, 9.285], [9.848, 2.943, 7.807], [9.446, 10.3, 8.045], [2.322, 0.563, 10.823], [4.066, 5.213, 5.628], [1.038, 1.504, 10.644], [5.896, 3.523, 7.66], [5.955, 1.586, 5.735], [10.474, 4.151, 5.517], [6.244, 3.152, 6.114], [1.408, 8.662, 7.868], [2.59, 8.597, 5.627], [10.284, 9.016, 5.905], [8.441, 7.936, 7.404], [6.614, 4.297, 11.657], [10.129, 0.908, 10.203], [6.064, 0.06, 6.348], [7.864, 3.404, 5.928], [1.165, 8.214, 6.334], [2.559, 4.74, 5.18], [1.379, 4.453, 7.684], [7.486, 0.772, 9.501], [2.603, 6.871, 12.34], [1.242, 4.994, 6.132], [0.971, 6.608, 6.163], [2.462, 6.584, 9.138], [6.184, 2.776, 14.12], [8.957, 0.061, 9.568], [3.266, 8.893, 9.878], [6.799, 4.083, 10.047], [9.262, 3.897, 6.592], [3.867, 6.323, 8.421], [1.522, 2.477, 9.446], [5.434, 0.229, 7.848], [4.122, 8.143, 6.033], [0.91, 8.039, 10.602], [6.134, 4.733, 8.722], [9.126, 5.378, 7.234], [7.634, 10.082, 6.191], [3.843, 5.244, 7.227], [5.619, 9.328, 19.805], [5.678, 7.704, 22.003], [5.676, 10.427, 21.809], [5.667, 2.28, 19.116], [9.177, 7.703, 22.001], [7.429, 5.217, 23.764], [0.61, 2.053, 16.569], [6.857, 4.117, 18.816], [9.18, 10.427, 21.81], [0.427, 2.776, 23.814], [9.177, 3.924, 23.391], [9.318, 5.391, 19.591], [9.326, 8.765, 19.897], [3.926, 5.218, 23.764], [9.175, 2.453, 22.001], [3.765, 7.468, 16.072], [3.926, 8.026, 23.816], [7.427, 2.776, 23.82], [2.229, 0.24, 19.658], [0.547, 1.155, 20.316], [0.627, 2.483, 14.659], [9.179, 9.173, 23.393], [0.428, 8.025, 23.816], [0.428, 10.468, 23.767], [10.017, 5.458, 14.862], [2.058, 3.72, 18.965], [9.3, 5.067, 17.651], [3.952, 1.305, 20.181], [7.592, 6.259, 20.18], [3.933, 6.568, 20.186], [7.495, 9.129, 20.369], [0.426, 5.218, 23.764], [2.178, 3.923, 23.391], [7.13, 7.689, 16.872], [4.555, 6.141, 17.407], [4.178, 3.837, 19.144], [7.427, 10.466, 23.767], [1.557, 3.802, 17.012], [2.508, 3.494, 13.031], [9.179, 5.177, 21.807], [10.48, 7.86, 15.61], [2.178, 10.426, 21.81], [5.678, 5.178, 21.808], [5.678, 2.453, 22.004], [1.935, 1.681, 18.223], [5.678, 3.924, 23.391], [7.427, 6.589, 22.291], [9.278, 2.388, 17.274], [7.297, 1.7, 20.177], [0.109, 6.854, 20.166], [2.178, 2.452, 22.002], [4.975, 6.836, 14.231], [3.928, 2.777, 23.817], [3.927, 1.337, 22.292], [7.766, 3.846, 16.913], [7.428, 8.025, 23.818], [2.176, 5.177, 21.808], [2.178, 9.173, 23.392], [0.036, 3.705, 19.702], [1.726, 5.622, 18.677], [0.426, 6.588, 22.29], [5.678, 9.174, 23.393], [0.426, 1.338, 22.291], [2.177, 7.704, 22.0], [3.927, 10.467, 23.768], [2.211, 7.774, 17.384], [9.008, 7.835, 18.066], [2.208, 7.485, 19.352], [6.385, 2.282, 17.214], [7.426, 1.338, 22.293], [3.927, 6.589, 22.29], [5.416, 5.691, 19.103], [10.091, 4.615, 12.046], [6.216, 0.257, 16.309], [10.351, 7.17, 12.912], [9.284, 1.839, 19.426], [6.827, 5.612, 14.248], [9.357, 10.353, 18.615], [3.538, 5.093, 13.709], [9.852, 9.353, 16.863], [7.518, 3.47, 14.88], [0.888, 5.843, 16.588], [0.955, 9.11, 19.564], [7.96, 9.558, 16.292], [5.914, 1.274, 14.532], [5.656, 0.227, 18.45], [8.107, 7.321, 14.593], [2.561, 6.038, 15.287], [5.521, 8.667, 16.257], [6.121, 7.715, 18.652], [3.552, 9.105, 19.604], [4.849, 7.452, 12.256], [6.533, 8.834, 9.376]]}, "structure_after_r2SCAN": {"cell_angstrom": [10.5, 10.5, 29.0], "elements": "O Si Si O O O Si O O O O Si O Si Si O Si Si O O O Si Si O O O O O O O O O Si O O O Si Si O O O Si O O O O Si O Si O Si O O O O Si O O Si Si O O Si Si O O Si O Si O O O Hf O O Hf O O Hf O O O Hf Hf Hf O O Hf O O Hf O O Hf O O O Hf O O O O O O Hf Hf O O O O O O O O O O O Hf Hf O O O O O O Hf Hf O O Hf O O Hf Hf Hf O O O O Hf O Hf Hf Hf Sn Lu O Lu Lu O Lu Sn O Lu O O O O O O O O O Lu O", "tags": "110111100111101011111011101101111001010000000011000001100111110010010000122122112221122122111222111111122111211212221221112122122211222221111221111111111111111111111", "positions_angstrom": [[10.375, 4.407, 10.008], [1.997, 8.132, 9.302], [0.545, 3.571, 8.781], [3.981, 9.54, 12.249], [8.234, 4.973, 12.204], [6.715, 2.876, 12.355], [1.867, 2.233, 13.342], [4.433, 6.752, 5.194], [5.133, 9.379, 5.69], [8.884, 9.301, 10.486], [4.867, 5.55, 9.431], [10.039, 6.851, 14.37], [5.454, 3.87, 14.431], [8.955, 9.348, 6.831], [3.652, 10.171, 10.76], [5.259, 4.156, 5.25], [1.467, 7.719, 12.171], [7.757, 8.143, 10.39], [1.574, 9.094, 13.03], [5.0, 0.42, 10.337], [1.141, -0.022, 16.12], [8.358, 6.497, 8.084], [2.931, 9.794, 13.584], [7.436, 5.616, 16.325], [0.778, 2.094, 12.1], [4.256, 7.725, 7.631], [8.516, 6.857, 9.671], [2.733, 0.883, 13.633], [6.817, 6.023, 8.008], [5.674, 5.3, 12.09], [7.05, 7.764, 11.754], [3.616, 9.067, 14.798], [6.136, 10.446, 9.285], [9.848, 2.943, 7.807], [9.446, 10.3, 8.045], [2.298, 0.5, 10.796], [4.066, 5.213, 5.628], [1.066, 1.509, 10.621], [5.896, 3.523, 7.66], [5.955, 1.586, 5.735], [10.474, 4.151, 5.517], [6.244, 3.152, 6.114], [1.408, 8.662, 7.868], [2.59, 8.597, 5.627], [10.284, 9.016, 5.905], [8.441, 7.936, 7.404], [6.855, 4.29, 11.578], [10.108, 1.018, 10.206], [6.064, 0.06, 6.348], [7.864, 3.404, 5.928], [1.165, 8.214, 6.334], [2.559, 4.74, 5.18], [1.379, 4.453, 7.684], [7.5, 0.806, 9.486], [2.834, 6.838, 12.278], [1.242, 4.994, 6.132], [0.971, 6.608, 6.163], [2.468, 6.591, 9.139], [6.532, 2.718, 14.007], [8.979, 0.116, 9.555], [3.354, 8.942, 9.757], [6.938, 4.11, 9.974], [9.262, 3.897, 6.592], [3.867, 6.323, 8.421], [1.549, 2.487, 9.43], [5.434, 0.229, 7.848], [4.122, 8.143, 6.033], [1.06, 8.114, 10.619], [6.134, 4.733, 8.722], [9.126, 5.378, 7.234], [7.634, 10.082, 6.191], [3.843, 5.244, 7.227], [5.985, 9.453, 19.686], [6.135, 7.592, 21.841], [6.134, 10.315, 21.647], [6.168, 2.193, 18.917], [9.635, 7.591, 21.839], [7.887, 5.105, 23.602], [1.094, 1.937, 16.49], [7.496, 3.96, 18.732], [9.637, 10.315, 21.648], [0.884, 2.664, 23.652], [9.635, 3.812, 23.229], [9.753, 5.226, 19.433], [9.807, 8.649, 19.753], [4.384, 5.106, 23.602], [9.633, 2.341, 21.839], [4.188, 7.468, 15.963], [4.384, 7.914, 23.654], [7.884, 2.664, 23.658], [2.676, 0.115, 19.517], [1.013, 1.065, 20.144], [0.974, 2.514, 14.629], [9.636, 9.061, 23.231], [0.886, 7.914, 23.654], [0.886, 10.356, 23.605], [10.386, 5.288, 14.613], [2.558, 3.605, 18.861], [9.824, 5.015, 17.465], [4.503, 1.089, 20.011], [7.985, 6.135, 20.012], [4.407, 6.445, 20.067], [7.882, 8.949, 20.08], [0.884, 5.106, 23.602], [2.636, 3.811, 23.229], [7.584, 7.599, 16.752], [5.159, 6.321, 17.463], [4.746, 3.764, 19.022], [7.885, 10.354, 23.604], [2.038, 3.687, 16.921], [2.787, 3.424, 12.862], [9.637, 5.065, 21.645], [10.89, 7.672, 15.492], [2.636, 10.314, 21.647], [6.136, 5.066, 21.646], [6.136, 2.341, 21.842], [2.475, 1.568, 18.094], [6.136, 3.812, 23.229], [7.884, 6.477, 22.129], [9.764, 2.301, 17.157], [7.722, 1.468, 20.006], [0.531, 6.714, 19.975], [2.636, 2.34, 21.84], [5.292, 6.793, 14.181], [4.385, 2.665, 23.655], [4.385, 1.225, 22.13], [8.262, 3.761, 16.751], [7.886, 7.913, 23.656], [2.634, 5.065, 21.646], [2.635, 9.061, 23.23], [0.51, 3.61, 19.528], [2.274, 5.501, 18.549], [0.884, 6.476, 22.128], [6.136, 9.062, 23.231], [0.884, 1.226, 22.129], [2.635, 7.592, 21.838], [4.385, 10.355, 23.606], [2.597, 7.683, 17.255], [9.432, 7.742, 17.925], [2.689, 7.357, 19.229], [6.866, 2.239, 17.015], [7.884, 1.226, 22.131], [4.384, 6.477, 22.128], [6.016, 5.585, 19.217], [10.265, 4.621, 12.078], [6.703, 0.182, 16.112], [10.596, 7.014, 12.774], [9.725, 1.74, 19.293], [7.112, 5.567, 14.179], [9.85, 10.248, 18.479], [3.868, 4.981, 13.601], [10.321, 9.236, 16.732], [7.879, 3.424, 14.719], [1.345, 5.73, 16.526], [1.416, 8.984, 19.44], [8.443, 9.457, 16.135], [6.263, 1.202, 14.36], [6.089, 0.176, 18.189], [8.478, 7.209, 14.554], [3.054, 5.928, 15.278], [5.989, 8.594, 16.125], [6.54, 7.658, 18.59], [4.023, 8.97, 19.397], [5.063, 7.482, 12.238], [6.546, 8.869, 9.472]]}, "run_times": ["melt and quench of 2 cells with the learned potential PET-MAD, 64 runs (165 atoms): 3,863 to 7,156 s each on 4 vCPUs (AMD EPYC).", "r²SCAN relaxation, 128 runs (165 atoms): 141 to 1,082 s each on 16 vCPUs (AMD EPYC, Intel Xeon).", "HSE06 single point, 4 runs (165 atoms): 471 to 678 s each on 16 vCPUs (AMD EPYC)."]}